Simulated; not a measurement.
{"formula": "Mg2Mn3CrS8", "space_group": "C2/m", "property": "phonon spectrum", "method": {"name": "harmonic phonons by finite displacements in r²SCAN", "program": "Our DFT code for the forces and phonopy 4.13 for the interpolation, with our own scripts for the force constants and sums", "known_error": "In our tests of r²SCAN, 11 of 136 crystals with a measured structure had an imaginary mode, and in 7 crystals whose lowest mode was at 20i to 73i cm⁻¹, VASP's lay within 9 cm⁻¹ of it."}, "notes": ["The electrons are smeared by 0.15 eV, which weakens any anomaly that comes from the Fermi surface.", "The zone's boundary is listed only where a wave doubles the cell.", "The forces are those of its calculated ferrimagnetic order at 0 K.", "r²SCAN can invent an imaginary mode in a magnetic metal: in our test it gave a stable ferromagnet (hcp Co) a large one, in two programs.", "The k-points can move a metal's low modes far: in our tests a denser mesh raised one by half in one metal, and made a large imaginary one real in another.", "Wavevectors q are in the reciprocal axes of the conventional cell.", "The remaining notes are on the crystal's structure and ground state.", "Without a U, r²SCAN can turn an insulating sulfide or selenide with moments into a metal, as r²SCAN did GaV₄S₈ in our tests, though most such metals had no gap in HSE06 either.", "r²SCAN can give a metal moments that are too large, or that the real one lacks, and can choose the wrong order."], "caution": "Some of these results are doubtful; see the notes after them.", "values": {"has_imaginary_modes": null, "highest_frequency_cm-1": 387, "optical_frequencies_at_gamma_cm-1": [53, 87, 96, 114, 114, 118, 118, 119, 126, 141, 168, 168, 169, 205, 212, 217, 227, 227, 235, 237, 247, 250, 250, 258, 275, 283, 284, 297, 305, 310, 318, 350, 355, 360, 362, 365, 369, 373, 378], "frequencies_at_zone_boundary_cm-1": {"q = (1, 0, 1/2)": [36, 61, 62, 95, 98, 125, 126, 128, 131, 141, 144, 148, 163, 165, 176, 200, 201, 206, 212, 220, 225, 232, 234, 236, 238, 252, 258, 264, 265, 266, 279, 299, 315, 322, 344, 353, 357, 359, 366, 369, 375, 387], "q = (0, 0, 1/2)": [44, 46, 60, 94, 100, 122, 130, 132, 136, 136, 143, 158, 164, 184, 189, 195, 198, 205, 215, 223, 223, 228, 236, 237, 241, 248, 248, 264, 268, 270, 272, 295, 304, 309, 342, 351, 358, 363, 369, 375, 383, 384], "q = (1/2, 1/2, 0)": [49, 59, 70, 96, 101, 122, 128, 131, 135, 141, 153, 156, 160, 162, 182, 186, 201, 206, 212, 222, 223, 229, 230, 231, 234, 240, 248, 260, 264, 274, 294, 298, 307, 314, 347, 353, 355, 365, 367, 376, 379, 380], "q = (1, 0, 0)": [64, 72, 77, 97, 100, 103, 127, 132, 135, 135, 138, 140, 158, 179, 180, 181, 203, 206, 209, 224, 226, 229, 239, 241, 243, 247, 254, 256, 267, 279, 287, 296, 301, 318, 345, 346, 361, 364, 364, 370, 373, 374], "q = (1/2, 1/2, 1/2)": [77, 83, 91, 92, 118, 121, 134, 141, 144, 145, 154, 154, 167, 171, 171, 178, 181, 199, 205, 218, 219, 221, 230, 239, 246, 250, 253, 263, 266, 284, 297, 301, 305, 311, 341, 344, 350, 352, 375, 377, 380, 387]}, "dispersion_cm-1": {"(ζ, 0, 0)": {"ζ = 0": [0, 0, 0, 54, 87, 96, 114, 114, 118, 118, 119, 126, 141, 168, 168, 169, 205, 212, 217, 227, 227, 235, 237, 247, 250, 250, 258, 275, 283, 284, 297, 305, 310, 318, 350, 355, 360, 362, 365, 369, 373, 378], "ζ = 1/2*": [54, 55, 70, 81, 86, 96, 112, 122, 123, 127, 135, 138, 144, 147, 193, 196, 208, 219, 219, 222, 231, 233, 234, 235, 237, 244, 255, 260, 273, 281, 294, 306, 309, 311, 341, 356, 361, 363, 369, 369, 370, 377], "ζ = 1": [64, 72, 77, 97, 100, 103, 127, 132, 135, 135, 138, 140, 158, 179, 180, 181, 203, 206, 209, 224, 226, 229, 239, 241, 243, 247, 254, 256, 267, 279, 287, 296, 301, 318, 345, 346, 361, 364, 364, 370, 373, 374]}, "(0, ζ, 0)": {"ζ = 0": [0, 0, 0, 54, 87, 96, 114, 114, 118, 118, 119, 126, 141, 168, 168, 169, 205, 212, 217, 227, 227, 235, 237, 247, 250, 250, 258, 275, 283, 284, 297, 305, 310, 318, 350, 355, 360, 362, 365, 369, 373, 378], "ζ = 1/2*": [29, 73, 92, 100, 102, 116, 119, 127, 130, 140, 141, 152, 167, 180, 180, 187, 195, 202, 207, 212, 214, 222, 225, 232, 243, 245, 250, 265, 274, 280, 296, 302, 308, 313, 338, 355, 360, 360, 367, 373, 379, 381], "ζ = 1": [64, 72, 77, 97, 100, 103, 127, 132, 135, 135, 138, 140, 158, 179, 180, 181, 203, 206, 209, 224, 226, 229, 239, 241, 243, 247, 254, 256, 267, 279, 287, 296, 301, 318, 345, 346, 361, 364, 364, 370, 373, 374]}, "(0, 0, ζ)": {"ζ = 0": [0, 0, 0, 54, 87, 96, 114, 114, 118, 118, 119, 126, 141, 168, 168, 169, 205, 212, 217, 227, 227, 235, 237, 247, 250, 250, 258, 275, 283, 284, 297, 305, 310, 318, 350, 355, 360, 362, 365, 369, 373, 378], "ζ = 1/4*": [23, 38, 55, 83, 101, 106, 112, 120, 127, 127, 135, 143, 151, 159, 184, 186, 205, 208, 216, 221, 227, 231, 233, 240, 243, 251, 259, 268, 277, 280, 298, 300, 305, 306, 344, 355, 356, 361, 371, 371, 378, 381], "ζ = 1/2": [44, 46, 60, 94, 100, 122, 130, 132, 136, 136, 143, 158, 164, 184, 189, 195, 198, 205, 215, 223, 223, 228, 236, 237, 241, 248, 248, 264, 268, 270, 272, 295, 304, 309, 342, 351, 358, 363, 369, 375, 383, 384]}}, "density_of_states": {"bin_width_cm-1": 20, "percent_of_modes": [0, 1, 2, 3, 5, 5, 7, 7, 5, 5, 7, 10, 7, 6, 4, 6, 0, 8, 9, 2], "percent_imaginary": "<0.1"}, "mean_frequency_cm-1": null, "zero_point_energy_meV_per_atom": null, "vibrational_entropy_J_per_K_mol_atoms": null, "isochoric_heat_capacity_J_per_K_mol_atoms": null}, "structure": {"cell": {"a": 12.225, "b": 7.404, "c": 7.426, "beta": 127.06}, "sites": [["Mg", "4i", 0.3752, 0, 0.1251], ["Mn", "2a", 0, 0, 0], ["Mn", "4f", 0.25, 0.25, 0.5], ["Cr", "2c", 0, 0, 0.5], ["S", "4i", 0.2388, 0, 0.2609], ["S", "4i", 0.2463, 0, 0.7179], ["S", "8j", 0.0078, 0.2217, 0.2663]], "relaxed_in": "r²SCAN", "starting_structure": "a calculated one from the Materials Project"}, "ground_state": {"method": "r²SCAN", "program": "our DFT code", "energy_above_hull_meV_per_atom": 56, "magnetic_order": "ferrimagnetic", "kind_of_order_is_decided_in_this_method": false}, "notes_on_the_results": {"notes": ["The force constants are from frozen waves at 6 distinct wavevectors, on a superlattice that is at least 14 Å across. The softest waves were calculated again with more k-points. One more wave was calculated, where the interpolation was imaginary.", "It isn't settled whether any mode is imaginary. The lowest calculated mode is 25i cm⁻¹ at q = (2/5, 0, −2/5). That mode's stiffness is within the calculation's noise of zero. It has 56% of its kinetic energy on S, 24% on Mn and 11% on Cr, and moves the atoms mostly along b. S moves furthest.", "The sums over the modes don't count as values, since they need every mode to be real, which is in doubt. With every imaginary mode taken as a real one of the same size, the sums over the zone give a mean frequency of 225 cm⁻¹, a zero-point energy of 41.8 meV per atom, and at 298 K an entropy of 27.1 and a heat capacity of 22.3 J/(K·mol of atoms). The lowest gap in the spectrum runs from 322 to 334 cm⁻¹.", "The dispersion's lines are in the reciprocal axes of the conventional cell, and run from Γ up to the wave that doubles the primitive cell. A point with * is interpolated, which is least sure for the lowest branches, and can make a real mode imaginary. Here the interpolation may well make the lowest modes too soft.", "The remaining notes are on the crystal's structure and ground state.", "The crystal's relaxation began in space group R-3m with 14 atoms in the primitive cell, and didn't keep that symmetry.", "The magnetic order is undecided, since the runs disagree on how the lowest states rank.", "Against the structure on which the magnetic orders were first compared, the lowest one's relaxation strains the crystal by up to 5.1% and shifts atoms by up to 0.13 Å."]}, "run_times": {"this_property": ["Our DFT code, r²SCAN single point, 149 runs (spin-polarised): from 17 s (14 atoms, 192 k-points) to 5.9 min (70 atoms, 35 k-points) on 16 vCPUs, summing to 4.0 h.", "phonopy, phonon spectrum and thermal properties from given force constants (14 atoms): 3 s on 4 vCPUs (AMD EPYC).", "phonopy, phonon density of states from given force constants (14 atoms): 2 s on 4 vCPUs (AMD EPYC).", "phonopy, phonon dispersion from given force constants (14 atoms): 2 s on 4 vCPUs (AMD EPYC).", "Together these used 64 vCPU-hours."]}}